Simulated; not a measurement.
{"formula": "Sr2MgAg3Sn4", "space_group": "P-4m2", "property": "Mössbauer parameters", "of": {"nucleus": "119Sn"}, "method": {"name": "r²SCAN", "program": "dft", "known_error": "In our tests its isomer shifts missed 27 measured ones by 0.12 mm/s on average, and its splittings were typically a quarter off, and too large for tin(II)."}, "notes": ["The parameters are for atoms at rest. Velocities are for the γ ray of 23.87 keV. The splitting has the sign of eQVzz, for the excited level's tabulated quadrupole moment Q of −132 mb (Stone, IAEA, INDC(NDS)-0833, 2021). A site's number counts its element's sites in the structure's order.", "The isomer shift is against CaSnO₃ or SnO₂, from the density at the nucleus by a straight line that is fitted to the measured shifts of 27 sites. How well it ranks similar crystals hasn't been tested.", "Spin–orbit coupling is left out, which can move the gradients at and beside Sn. In our tests it moved some heavy elements' by next to nothing, and Bi's in Bi₂Se₃ by over half."], "values": {"sites": {"Sn1": {"isomer_shift_mm_per_s": 2.22, "quadrupole_splitting_mm_per_s": 1.22, "Vzz_1e21_V_per_m2": -14.8, "asymmetry": 0, "Vzz_axis": "along c"}, "Sn2": {"isomer_shift_mm_per_s": 2.21, "quadrupole_splitting_mm_per_s": 1.34, "Vzz_1e21_V_per_m2": -16.2, "asymmetry": 0, "Vzz_axis": "along c"}, "Sn3": {"isomer_shift_mm_per_s": 1.87, "quadrupole_splitting_mm_per_s": -0.71, "Vzz_1e21_V_per_m2": 8.52, "asymmetry": 0.23, "Vzz_axis": "at right angles to c"}}, "mean_isomer_shift_mm_per_s": 2.04}, "structure": {"cell": {"a": 4.586, "c": 12.307}, "sites": [["Sr", "2g", 0, 0.5, 0.2509], ["Mg", "1a", 0, 0, 0], ["Ag", "1b", 0.5, 0.5, 0], ["Ag", "2g", 0, 0.5, 0.6404], ["Sn", "1c", 0.5, 0.5, 0.5], ["Sn", "1d", 0, 0, 0.5], ["Sn", "2g", 0, 0.5, 0.8608]], "relaxed_in": "r²SCAN", "starting_structure": "a calculated one from the Alexandria database"}, "ground_state": {"method": "r²SCAN", "program": "dft", "energy_above_hull_meV_per_atom": 15, "magnetic_order": "none"}, "notes_on_the_results": {"notes": ["By Löwdin's projections, Sn1's valence shell holds 1.53 s and 2.87 p electrons, of which the p orbital along the axis of Vzz holds 1.14 electrons, and the two across it 0.86 each on average; Sn2's valence shell holds 1.53 s and 2.87 p electrons, of which the p orbital along the axis of Vzz holds 1.15 electrons, and the two across it 0.86 each on average; Sn3's valence shell holds 1.49 s and 3.56 p electrons, of which the p orbital along the axis of Vzz holds 1.10 electrons, and the two across it 1.23 each on average. These counts move charge from anions to cations, so they compare only between sites with like neighbours, and to about 0.03 electron. In our tests such counts followed large changes of a gradient, but not always those of about 10%. In a few test crystals an s electron was worth about +3.6 mm/s of shift, and a p electron −0.4."]}, "run_times": {"this_property": ["r²SCAN single point with electric field gradients, 2 runs (10 atoms): 17 s (726 k-points) and 26 s (1,568 k-points) on 16 vCPUs (AMD EPYC).", "r²SCAN single point (10 atoms, 384 k-points): 49 s on 4 vCPUs (AMD EPYC).", "Together these used 15 vCPU-minutes."]}}